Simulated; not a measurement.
{"title": "an adsorbed WOF₂ taking F from the terrace, and leaving as WOF₃, on W(110) with 1 F on the cell's terrace", "sort": "a metal adatom's uptake of a ligand, and its desorption", "process": "chemical etching, by neutral molecules or atoms in a vacuum, with no ions, light or solvent", "equation": "*WOF₂ + *F → WOF₃(g)", "notation": "A star marks an atom or group that is bound to the metal, and (g) one molecule in the gas. The adatom is written with every ligand that touches it, whether or not that also touches the terrace.", "surface": "W(110), with one W adatom as *WOF₂, and 1 further F on the terrace in each cell (0.9 per nm²). A learned potential relaxed 240 arrangements, and DFT 3 of the lowest that have just those ligands on the adatom, a further F near it and a whole terrace. The lowest that kept those ligands and the terrace in DFT is used, and another form may be lower.", "series": [{"series": "A metal's adatom takes a ligand from the terrace and desorbs (the element that it takes: F; the atoms of that element that it already has: 2; its other ligands, which are O atoms: 1; the atoms of that element on the cell's terrace: 1)", "what_changes": "the metal and its face", "here": "W on W(110)"}, {"series": "A metal's adatom takes a ligand from the terrace and desorbs (the metal and its face: W on W(110); the atoms of that element that it already has: 2; its other ligands, which are O atoms: 1; the atoms of that element on the cell's terrace: 1)", "what_changes": "the element that it takes", "here": "F"}, {"series": "A metal's adatom takes a ligand from the terrace and desorbs (the metal and its face: W on W(110); the element that it takes: F; its other ligands, which are O atoms: 1; the atoms of that element on the cell's terrace: 1)", "what_changes": "the atoms of that element that it already has", "here": 2}, {"series": "A metal's adatom takes a ligand from the terrace and desorbs (the metal and its face: W on W(110); the element that it takes: F; the atoms of that element that it already has: 2; the atoms of that element on the cell's terrace: 1)", "what_changes": "its other ligands, which are O atoms", "here": 1}, {"series": "A metal's adatom takes a ligand from the terrace and desorbs (the metal and its face: W on W(110); the element that it takes: F; the atoms of that element that it already has: 2; its other ligands, which are O atoms: 1)", "what_changes": "the atoms of that element on the cell's terrace", "here": 1}], "method": {"slab": "The slab was cut from the bulk crystal, with 4 atomic layers. The lowest 2 are held at the bulk's places. For this record DFT relaxed all but the 32 held atoms of the slab's 69 (W₆₅OF₃), in a periodic cell of 10.95 by 10.95 Å at 109° (1.13 nm²) that is 22.5 Å high.", "dft": "Plane-wave PAW DFT, with a cutoff of 570 eV (around which the plane waves fade out), a 3×3 mesh of k-points centred on Γ, Gaussian smearing of 0.2 eV and a dipole correction. Each gas is one molecule in a box, at the same cutoff. Structures were converged on r²SCAN+rVV10's own forces, to 0.03 eV/Å unless a doubt says otherwise, by our optimiser, in which a learned potential only chooses the next point. Each energy is then a single point with a search for lower electronic states, magnetic ones included. The values in rev-vdW-DF2 and RPBE are such single points on r²SCAN+rVV10's structures, and not those methods' own minima or saddles. RPBE has no dispersion term, so can put a state that dispersion binds, as it does a large adsorbed molecule, far too high.", "search": "Paths were searched with the potential PET-MAD (PET-MAD-S 1.6, learned from r²SCAN without spin), with D3(BJ) added. From 2 choices of reacting atoms it relaxed 104 poses with the bonds half made, tried to climb from 17 of them to saddles, and drove the bonds from 10 other starts, and found 7 paths, repeats included. The choices were of these sorts: with F pulled along the terrace; with F pulled off the terrace. 5 of the lowest paths were then tried in DFT. Each saddle has a negative curvature in DFT, and was followed down on both sides. A lower path, or another reaction altogether, may exist. Beside those counts, a second search from 35 new starts, with another learned potential, offered DFT two further paths. The path from those searches leaves out a move of over 1 Å on the terrace. So a learned potential tried 259 hops, turns and uptakes, in search of a whole route, with any minima that the terrace's symmetry or an exchange of like atoms relates taken as one. DFT sized 1 route, by a few steps of relaxation at new minima, and across the proposed modes of new saddles. The record gives the best that DFT then followed, with each saddle converged and followed down on both sides. Not every saddle's vibrations were calculated, and at those without, only a few directions were tested for a second negative curvature.", "zero_point_terms": "They are harmonic, from the vibrations of 9 atoms at and around the reacting bonds, with all the others held.", "warnings": "The optimiser's points go through the program's interface for dynamics, which can warn of a trajectory's energy whenever the search jumps to an unrelated structure. A real change of electronic state at a given structure shows against its single point, and is then listed as a doubt."}, "known_errors": ["This sort of step hasn't been checked against measurements. In a related check of 14 measured bonds of H, O, Cl and I atoms to metals, r²SCAN+rVV10 overbound by a mean 12% (28% in the four with a halogen), where RPBE erred by 5%.", "In 25 such steps whose site and path were searched again, from other seeds and harder, the barrier moved by a mean 0.09 eV (16%). It fell by 0.1 to 0.2 eV in four, and rose by 0.1 to 0.5 eV in six. ", "Energies are electronic ones, extrapolated to no smearing, with no zero-point, thermal or entropy terms and no spin–orbit coupling. They hold for this slab and coverage, and the slab's size wasn't varied for this case.", "The adatom stands for one that a step edge, an ion or earlier etching has supplied, and the cost of making it isn't included. Real metals often etch through a thicker reacted layer, or as dimers and trimers, which weren't calculated."], "doubts": ["The leaving molecule has an open shell, for which semilocal DFT without spin–orbit coupling is less sure. That bears only on the energies to the gas."], "reacting_bonds": {"mechanism_searched": "The adatom binds one more F, which may also stay bound to the terrace. The path ends at the adsorbed WOF₃, if that has a minimum, and the desorption is then given only as an energy.", "bonds_to_form": ["W65–F69"], "bonds_free_to_break_or_stay": ["W60–F69"]}, "outcome": "Three saddles were found on the path. The step's largest rise is from the path's end to the products apart. At the path's end the new ligand is clear of the terrace.", "values": [{"quantity": "barrier", "definition": "The energy of saddle 3 less that of the surface before the step. It's the path's largest rise from a minimum to a later saddle.", "eV": {"r²SCAN+rVV10": 0.7, "rev-vdW-DF2": 0.65, "RPBE": 0.53}, "agreement": "The slab's 2 methods with dispersion span 0.05 eV, or 7% of r²SCAN+rVV10's value.", "zero_point_term_to_add_eV": {"r²SCAN+rVV10": -0.01}}, {"quantity": "reverse barrier", "definition": "The energy of saddle 3 less that of the path's end. It's the largest such rise on the way back from the path's end, from a minimum that has the new bond, and before any clearly lower one that lacks it.", "eV": {"r²SCAN+rVV10": 0.71, "rev-vdW-DF2": 0.65, "RPBE": 0.52}, "agreement": "The slab's 2 methods with dispersion span 0.06 eV, or 8% of r²SCAN+rVV10's value.", "zero_point_term_to_add_eV": {"r²SCAN+rVV10": -0.03}}, {"quantity": "largest rise", "definition": "Each method's own largest rise from one state to a later one, between the reactants and the products, among the states that it calculated. In r²SCAN+rVV10 it's from the path's end to the products apart.", "eV": {"r²SCAN+rVV10": 4.9, "rev-vdW-DF2": 4.43, "RPBE": 3.08}, "agreement": "The slab's 2 methods with dispersion span 0.47 eV, or 10% of r²SCAN+rVV10's value.", "zero_point_term_to_add_eV": {"r²SCAN+rVV10": -0.05}}, {"quantity": "reaction energy", "definition": "The energy of the products apart less that of the surface before the step. It's negative where the step releases energy. The surface after was relaxed from an earlier path's end, and may not be in its lowest form.", "eV": {"r²SCAN+rVV10": 4.9, "rev-vdW-DF2": 4.43, "RPBE": 3.08}, "agreement": "The slab's 2 methods with dispersion agree on the sign, and span 0.47 eV, or 10% of r²SCAN+rVV10's value. RPBE, without dispersion, has the same sign as r²SCAN+rVV10.", "zero_point_term_to_add_eV": {"r²SCAN+rVV10": -0.02}}, {"quantity": "reaction energy before anything leaves", "definition": "The energy of the path's end less that of the surface before the step. The path's end may not be the adsorbed product's lowest form.", "eV": {"r²SCAN+rVV10": 0.0, "rev-vdW-DF2": 0.0, "RPBE": 0.01}, "agreement": "The slab's 2 methods with dispersion span 0.00 eV.", "zero_point_term_to_add_eV": {"r²SCAN+rVV10": 0.02}}, {"quantity": "desorption energy of what leaves", "definition": "The energy of the products apart less that of the path's end. It includes the surface's relaxation afterwards, and no barrier to it was searched for. The path's end may not be the adsorbed product's lowest form.", "eV": {"r²SCAN+rVV10": 4.9, "rev-vdW-DF2": 4.43, "RPBE": 3.07}, "agreement": "The slab's 2 methods with dispersion agree on the sign, and span 0.47 eV, or 10% of r²SCAN+rVV10's value. RPBE, without dispersion, has the same sign as r²SCAN+rVV10.", "zero_point_term_to_add_eV": {"r²SCAN+rVV10": -0.05}}, {"quantity": "reaction energy to the lowest adsorbed product found", "definition": "The energy of the lowest adsorbed product of a separate search, to which no path is given, less that of the surface before the step. In it the adatom is on 4 terrace atoms, and has O at 1.85 Å (on 1 terrace atom), F at 1.87 Å (clear of the terrace), F at 2.00 Å (on 1 terrace atom) and F at 2.00 Å (on 1 terrace atom).", "eV": {"r²SCAN+rVV10": -0.11, "rev-vdW-DF2": -0.12, "RPBE": -0.14}, "agreement": "The slab's 2 methods with dispersion agree on the sign, and span 0.01 eV, or 9% of r²SCAN+rVV10's value. RPBE, without dispersion, has the same sign as r²SCAN+rVV10."}, {"quantity": "desorption energy from the lowest adsorbed product found", "definition": "The energy of the products apart less that of this adsorbed product. No barrier to it was searched for.", "eV": {"r²SCAN+rVV10": 5.01, "rev-vdW-DF2": 4.55, "RPBE": 3.22}, "agreement": "The slab's 2 methods with dispersion agree on the sign, and span 0.46 eV, or 9% of r²SCAN+rVV10's value. RPBE, without dispersion, has the same sign as r²SCAN+rVV10."}], "rate_constants": {"about": "log₁₀ of rates in s⁻¹ over one saddle at one site, by harmonic transition-state theory. Each takes its method's energies, and r²SCAN+rVV10's quantum vibrations of the atoms that the zero-point terms cover, with those under 50 cm⁻¹ raised to that. The spread is that of the methods with dispersion. It isn't the whole error, since tunnelling, other paths, anharmonic motion and the other atoms' entropy are left out. None is given where a barrier is too low for the theory, or from a molecule that the method binds by under 3kT. They haven't been checked against measurements, and aren't rates of growth or etching.", "tables": [{"of": "From the surface before the step over saddle 3. The products lie above this saddle, so the whole step can be far slower.", "rates": [{"celsius": 25, "log10_per_second": {"r²SCAN+rVV10": 1.0, "rev-vdW-DF2": 2.0, "RPBE": 4.0}, "spread_in_decades": 1.0}, {"celsius": 250, "log10_per_second": {"r²SCAN+rVV10": 6.2, "rev-vdW-DF2": 6.8, "RPBE": 7.9}, "spread_in_decades": 0.6}, {"celsius": 600, "log10_per_second": {"r²SCAN+rVV10": 8.9, "rev-vdW-DF2": 9.3, "RPBE": 9.9}, "spread_in_decades": 0.4}]}, {"of": "Backwards from the path's end over saddle 3.", "rates": [{"celsius": 25, "log10_per_second": {"r²SCAN+rVV10": 1.7, "rev-vdW-DF2": 2.7, "RPBE": 4.9}, "spread_in_decades": 1.0}, {"celsius": 250, "log10_per_second": {"r²SCAN+rVV10": 6.9, "rev-vdW-DF2": 7.4, "RPBE": 8.7}, "spread_in_decades": 0.5}, {"celsius": 600, "log10_per_second": {"r²SCAN+rVV10": 9.6, "rev-vdW-DF2": 9.9, "RPBE": 10.7}, "spread_in_decades": 0.3}]}]}, "states": {"about": "All of these are r²SCAN+rVV10's, unless a key names another method. An atom's number is its place in the cell, and a bonded neighbour is any atom within about 1.3 times the sum of the covalent radii, which at a saddle can be a mere contact. Energies count from the surface before the step, with any arriving gas far away. An imaginary wavenumber is from DFT's curvature along a direction that the optimiser's model gave, so its size is a lower limit. Atoms' moments are Hirshfeld's. Where a molecule has no bound empty level, its LUMO is a state of its box. A d band's centre is taken from 10 eV below the Fermi level to 5 eV above. The dipole is the whole cell's, and is positive where its positive end is on top.", "in_order": [{"state": "the surface before the step", "is": "a minimum", "energy_eV": 0.0, "lengths_Å": {"W65–F69": 4.11, "W60–F69": 2.09}, "bonded_neighbours_Å": {"W60": "F69 2.09, 10 W at 2.69 to 3.28", "W65": "O66 1.86, F67 1.89, F68 2.10, W49 2.56, W64 2.68, W61 2.82, W52 2.93", "F69": "W60 2.09, W57 2.13"}, "bader_charges_e": {"W60": 0.23, "W65": 1.42, "F69": -0.72}, "work_function_eV": 5.65, "d_band_centres_from_the_fermi_level_eV": {"W60": -0.26, "W65": -0.45}, "dipole_e_Å": -0.36}, {"state": "the path's start", "is": "a minimum", "energy_eV": 0.0, "lengths_Å": {"W65–F69": 4.11, "W60–F69": 2.09}}, {"state": "saddle 1", "is": "a saddle", "energy_eV": 0.62, "lengths_Å": {"W65–F69": 3.66, "W60–F69": 2.1}, "angles_deg": {"W60–F69–W65": 82}, "imaginary_wavenumber_per_cm": 56, "bonded_neighbours_Å": {"W60": "F69 2.10, 10 W at 2.68 to 3.27", "W65": "O66 1.80, F67 1.86, F68 1.88, W64 2.56, W61 2.83, W49 3.07", "F69": "W60 2.10, W57 2.14"}, "bader_charges_e": {"W60": 0.24, "W65": 1.74, "F69": -0.73}, "work_function_eV": 5.06, "dipole_e_Å": 0.01, "other_bonds_since_the_reactants": "W52–F68 parted"}, {"state": "intermediate 1", "is": "a minimum", "energy_eV": 0.52, "lengths_Å": {"W65–F69": 3.8, "W60–F69": 2.1}, "other_bonds_since_the_reactants": "W49–F68 formed, and W52–F68 parted"}, {"state": "saddle 2", "is": "a saddle", "energy_eV": 0.7, "lengths_Å": {"W65–F69": 3.57, "W60–F69": 1.94}, "angles_deg": {"W60–F69–W65": 87}, "imaginary_wavenumber_per_cm": 109, "bonded_neighbours_Å": {"W60": "F69 1.94, 10 W at 2.69 to 3.23", "W65": "O66 1.78, F67 1.86, F68 1.95, W64 2.57, W61 2.88, W49 2.95, W52 3.44", "F69": "W60 1.94"}, "bader_charges_e": {"W60": 0.42, "W65": 1.62, "F69": -0.7}, "work_function_eV": 4.93, "dipole_e_Å": 0.09, "other_bonds_since_the_reactants": "W49–F68 formed, and W52–F68 and W57–F69 parted"}, {"state": "intermediate 2", "is": "a minimum", "energy_eV": 0.64, "lengths_Å": {"W65–F69": 3.35, "W60–F69": 1.9}, "other_bonds_since_the_reactants": "W49–F68 formed, and W52–F68 and W57–F69 parted"}, {"state": "saddle 3", "is": "a saddle", "energy_eV": 0.7, "lengths_Å": {"W65–F69": 2.66, "W60–F69": 1.96}, "angles_deg": {"W60–F69–W65": 105}, "imaginary_wavenumber_per_cm": 86, "bonded_neighbours_Å": {"W60": "F69 1.96, 10 W at 2.73 to 3.24", "W65": "O66 1.80, F67 1.86, F68 1.93, W64 2.51, W61 2.87, W49 3.13", "F69": "W60 1.96"}, "bader_charges_e": {"W60": 0.43, "W65": 1.75, "F69": -0.71}, "work_function_eV": 5.04, "dipole_e_Å": 0.02, "other_bonds_since_the_reactants": "W49–F68 formed, and W49–W65, W52–W65, W52–F68 and W57–F69 parted"}, {"state": "the path's end", "is": "a minimum", "energy_eV": 0.0, "lengths_Å": {"W65–F69": 1.85, "W60–F69": 4.28}, "bonded_neighbours_Å": {"W60": "10 W at 2.66 to 3.17", "W65": "O66 1.84, F69 1.85, F68 2.02, F67 2.06, W64 2.52, W61 2.92, W49 2.97, W52 3.12", "F69": "W65 1.85"}, "bader_charges_e": {"W60": -0.05, "W65": 1.79, "F69": -0.64}, "work_function_eV": 5.08, "dipole_e_Å": 0.0, "other_bonds_since_the_reactants": "W49–F68 and W52–F67 formed, and W52–F68 and W57–F69 parted"}, {"state": "the surface after the step", "is": "a minimum", "bonded_neighbours_Å": {"W60": "10 W at 2.68 to 3.16"}, "bader_charges_e": {"W60": -0.06}, "work_function_eV": 4.99, "dipole_e_Å": 0.06}, {"state": "the leaving gas", "is": "a molecule of WOF₃", "lengths_Å": {"W65–F69": 1.84}, "bonded_neighbours_Å": {"W65": "O66 1.69, F68 1.84, F69 1.84, F67 1.87", "F69": "W65 1.84"}, "bader_charges_e": {"W65": 2.73, "F69": -0.62}, "moments_muB": {"molecule": 1.0, "W65": 0.82}, "homo_lumo_gap_eV": {"r²SCAN+rVV10": 1.91}}]}, "structures": {"about": "Positions in Å of the reacting groups and the atoms that hold them, with the vacuum along +z. The minima and saddles are r²SCAN+rVV10's. The slab is periodic in its plane, so two bonded atoms may be printed a cell apart.", "the path's start": "W49 3.69 5.20 12.62; W52 4.54 2.59 12.80; W57 -1.87 5.18 12.71; W60 -0.90 2.55 12.69; W61 0.98 5.22 12.87; W64 1.81 2.53 12.62; W65 2.75 3.98 14.66; O66 1.18 4.97 14.78; F67 3.18 4.18 16.49; F68 4.35 2.63 14.87; F69 -1.34 3.84 14.28", "saddle 1": "W49 3.68 5.19 12.63; W52 4.54 2.58 12.66; W57 -1.87 5.17 12.70; W60 -0.89 2.55 12.69; W61 0.95 5.25 12.78; W64 1.83 2.58 12.67; W65 2.15 3.81 14.90; O66 0.92 5.11 14.81; F67 1.65 2.48 16.09; F68 3.86 4.39 15.44; F69 -1.46 3.79 14.28", "saddle 2": "W49 3.70 5.19 12.69; W52 4.55 2.56 12.65; W57 -1.86 5.19 12.65; W60 -0.90 2.55 12.77; W61 0.90 5.24 12.75; W64 1.83 2.59 12.66; W65 2.24 3.83 14.87; O66 0.91 5.02 14.80; F67 2.10 2.46 16.11; F68 3.74 5.07 14.92; F69 -1.26 3.21 14.56", "saddle 3": "W49 3.68 5.17 12.71; W52 4.57 2.54 12.64; W57 -1.85 5.19 12.62; W60 -0.90 2.56 12.85; W61 0.87 5.25 12.73; W64 1.86 2.58 12.63; W65 1.97 3.69 14.88; O66 0.83 5.07 14.75; F67 2.00 2.35 16.16; F68 3.57 4.78 15.00; F69 -0.50 2.72 14.76", "the path's end": "W49 3.71 5.23 12.66; W52 4.57 2.56 12.79; W57 -1.82 5.16 12.64; W60 -0.93 2.58 12.62; W61 0.88 5.16 12.89; W64 1.81 2.55 12.60; W65 2.43 3.60 14.80; O66 1.16 4.93 14.85; F67 4.30 2.76 14.94; F68 3.72 5.16 14.75; F69 1.75 2.31 15.94"}, "run_times": ["search for an adatom's site with the learned potential PET-MAD and D3(BJ), 2 runs (69 atoms): 587 to 705 s each on 16 vCPUs (AMD EPYC).", "r²SCAN+rVV10 relaxation, with the learned potential PET-MAD choosing the steps, 10 runs (64 to 69 atoms): 198 to 1,002 s each on 16 vCPUs (AMD EPYC, Intel Xeon, Intel Xeon 6975P-C).", "r²SCAN+rVV10 single point, with a search for lower electronic states, 29 runs (64 to 69 atoms): 511 to 2,564 s each on 16 vCPUs (AMD EPYC, AMD EPYC 9755, Intel Xeon).", "r²SCAN+rVV10 relaxations of a molecule in the DFT code, from several shapes and spins (5 atoms): 937 s on 8 vCPUs (AMD EPYC).", "search for the step's paths with the learned potential PET-MAD and D3(BJ), 2 runs (69 atoms): 2,277 to 2,541 s each on 16 vCPUs (AMD EPYC, Intel Xeon).", "starts for a second search with the learned potential PET-MAD and D3(BJ), 2 runs (69 atoms): 204 to 280 s each on 8 vCPUs (AMD EPYC, Intel Xeon).", "searches for saddles and their ends with a learned potential, and not DFT, 7 runs (69 atoms): 49 to 144 s each on one shared H100.", "single points on a second search's paths with the learned potential PET-MAD and D3(BJ), 2 runs (69 atoms): 43 to 61 s each on 4 vCPUs (AMD EPYC, Intel Xeon).", "r²SCAN+rVV10 search for saddles and their ends in the DFT code, with the learned potential PET-MAD choosing the steps, 3 runs (69 atoms): 7,894 to 25,883 s each on 16 vCPUs (AMD EPYC, AMD EPYC 9755, Intel Xeon).", "r²SCAN+rVV10 relaxation of a molecule in the DFT code, with the learned potential PET-MAD choosing the steps, 3 runs (5 atoms): 119 to 169 s each on 8 vCPUs (AMD EPYC).", "r²SCAN+rVV10 single point of a molecule in the DFT code, with a search for lower electronic states, 3 runs (5 atoms): 82 to 96 s each on 8 vCPUs (AMD EPYC, Intel Xeon).", "rev-vdW-DF2 single point of a molecule in the DFT code, with a search for lower electronic states (5 atoms): 97 s on 8 vCPUs (AMD EPYC).", "RPBE single point of a molecule in the DFT code, with a search for lower electronic states (5 atoms): 45 s on 8 vCPUs (AMD EPYC).", "rev-vdW-DF2 single point, with a search for lower electronic states, 2 runs (69 atoms): 361 to 700 s each on 16 vCPUs (AMD EPYC).", "RPBE single point, with a search for lower electronic states, 2 runs (69 atoms): 572 to 768 s each on 16 vCPUs (Intel Xeon).", "rev-vdW-DF2 single points on 5 structures in the DFT code, with a search for lower electronic states (69 atoms): 6,937 s on 16 vCPUs (Intel Xeon).", "RPBE single points on 5 structures in the DFT code, with a search for lower electronic states (69 atoms): 2,948 s on 16 vCPUs (Intel Xeon).", "r²SCAN+rVV10 force constants by finite differences in the DFT code, 12 runs (64 to 69 atoms): 870 to 3,710 s each on 16 vCPUs (AMD EPYC, AMD EPYC 9755, Intel Xeon, Intel Xeon 6975P-C).", "r²SCAN+rVV10 force constants by finite differences in the DFT code (5 atoms): 376 s on 8 vCPUs (AMD EPYC).", "rev-vdW-DF2 single points on 4 structures in the DFT code, with a search for lower electronic states, 2 runs (69 atoms): 2,275 to 3,008 s each on 16 vCPUs (AMD EPYC 9755, Intel Xeon).", "RPBE single points on 4 structures in the DFT code, with a search for lower electronic states, 2 runs (69 atoms): 1,307 to 2,427 s each on 16 vCPUs (AMD EPYC, AMD EPYC 9755).", "relaxations with a learned potential, and not DFT (69 atoms): 1 s on one shared H100.", "r²SCAN+rVV10 rough relaxation of a proposed saddle across its mode in the DFT code, with the learned potential PET-MAD choosing the steps, 4 runs (69 atoms): 97 to 177 s each on 16 vCPUs (AMD EPYC, AMD EPYC 9755, Intel Xeon 6975P-C).", "r²SCAN+rVV10 rough relaxation of a proposed minimum in the DFT code, with the learned potential PET-MAD choosing the steps, 3 runs (69 atoms): 165 to 345 s each on 16 vCPUs (AMD EPYC 9755, Intel Xeon 6975P-C)."]}